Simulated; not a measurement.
{"formula": "Sm5Ru2O12", "space_group": "C2/m", "property": "magnetic ground state among collinear orders", "method": {"name": "r²SCAN", "program": "our DFT code", "known_error": "On insulators without a U in our tests, it told rightly whether a magnet has a net moment or is an antiferromagnet in 124 of 135, missed measured ordered moments by 0.4 μB on average, and gave an order to 9 of 22 that really have none. Its competing phases and elements may have used any of our builds. Put on one zero, their energies agreed within 0.13 meV per atom in nine of ten, but about one magnetic run in fifty ended in another state."}, "notes": ["The moments are spins alone, and a site's is that within a sphere whose radius is about 0.4 of its atom's shortest bond. That holds only a third to three quarters of a 4d or 5d ion's spin.", "A label such as O1 counts that element's sites, in the structure's order.", "Sm is calculated as trivalent, with its 4f electrons held in the core, so their moment and levels are left out. Its PAW file is pslibrary's, regenerated with an added f projector that was set by agreement with VASP.", "Sm's empty 4f level may really lie below the conduction band, and narrow the gap."], "caution": "Some of these results are doubtful; see the notes after them.", "values": {"magnetic_order_without_4f_moments": "antiferromagnetic", "kind_of_order_is_decided_in_this_method": true, "net_moment_without_4f_moments_μB_per_formula_unit": 0.0, "site_moments_without_4f_moments_μB": {"Ru": [1.34, -1.34], "O1": [0.16, -0.16], "O4": [0.15, -0.15]}, "list_of_orders": [{"order": "the ground state's order (spins opposed in none of the Ru–Ru pairs at 2.77 Å, all at 3.11 Å, half at 6.29 Å and all at 7.51 Å)", "energy_meV_per_magnetic_atom": -16.9}, {"order": "spins opposed in none of the Ru–Ru pairs at 2.77 Å, all at 3.11 Å, half at 6.29 Å and none at 7.51 Å", "energy_meV_per_magnetic_atom": -16.8}, {"order": "spins opposed in none of the Ru–Ru pairs at 2.77 Å, none at 3.11 Å, all at 6.29 Å and all at 7.51 Å", "energy_meV_per_magnetic_atom": -2.6}, {"order": "spins opposed in none of the Ru–Ru pairs at 2.77 Å, none at 3.11 Å, all at 6.29 Å and none at 7.51 Å", "energy_meV_per_magnetic_atom": -2.2}, {"order": "parallel spins", "energy_meV_per_magnetic_atom": 0}, {"order": "spins opposed in all of the Ru–Ru pairs at 2.77 Å, all at 3.11 Å, all at 6.29 Å and none at 7.51 Å", "energy_meV_per_magnetic_atom": 148}]}, "structure": {"cell": {"a": 12.57, "b": 5.892, "c": 7.503, "beta": 107.47}, "sites": [["Sm", "2a", 0, 0, 0], ["Sm", "4i", 0.3047, 0, 0.1418], ["Sm", "4i", 0.3094, 0, 0.6687], ["Ru", "4h", 0, 0.2355, 0.5], ["O", "4i", 0.0006, 0, 0.6879], ["O", "4i", 0.4997, 0, 0.3257], ["O", "8j", 0.1541, 0.2508, 0.0762], ["O", "8j", 0.1608, 0.2563, 0.5799]], "relaxed_in": "r²SCAN", "starting_structure": "a calculated one from the Open Quantum Materials Database"}, "ground_state": {"method": "r²SCAN", "program": "our DFT code", "energy_above_hull_meV_per_atom": 0}, "notes_on_the_results": {"notes": ["By their coarse meshes of k-points, the list's energies can be several meV off.", "Spins are parallel out to 2.77 Å, and opposed in all of the Ru–Ru pairs at 3.12 Å. The spins form (1 1 −1) layers 2.1 to 2.4 Å apart, two up and two down.", "This is the lowest state found from 13 collinear starts. The list's distances and energies, per Ru, are from rougher runs with fewer k-points, on the structure relaxed from parallel spins. With the two compared states relaxed and with the full k-points, this state lies 17.9 meV per Ru below parallel spins. The list leaves out further states, from −0.6 up. In the list, the state at +148 is a metal.", "Without a U, the gap in r²SCAN of a compound with moments on an open d shell can be several times too narrow.", "The ground state leaves out spin–orbit coupling, which is strong on Ru, and can change or remove the moments, and with them the order and any gap."]}}